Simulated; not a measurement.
{"title": "Cl• breaking the Si–Si dimer bond of (*Si)₂(*SiCl)SiCl, on Si(100)-(2×1), with one Cl on each dimer atom (strained by -2%)", "sort": "a radical's attack on a dimer bond", "process": "chemical etching, by neutral molecules or atoms in a vacuum, with no ions, light or solvent", "equation": "(*Si)₂(*SiCl)SiCl + Cl(g) → (*Si)₂SiCl₂ + *SiCl•", "notation": "A star marks an atom that is bound to the rest of the solid, a dot a dangling bond, and (g) one molecule or atom in the gas.", "surface": "Si(100)-(2×1), with one Cl on each dimer atom. The slab was compressed by 2% along both directions of its plane, and its held atoms kept their heights.", "molecules": ["Cl, chlorine atom"], "series": [{"series": "A radical breaks one of a surface atom's bonds (the etchant: Cl; the surface: Si(100)-(2×1), with one Cl on each dimer atom; the site: 1; the atom's end groups: Cl; the atom's bonds to the solid: 3; the atom that the radical attacks: the reacting one; the strain, in %: -2; the kind of bond: one to the solid)", "what_changes": "the bond", "here": "to *SiCl (a dimer bond)"}, {"series": "A radical breaks one of a surface atom's bonds (the etchant: Cl; the surface: Si(100)-(2×1), with one Cl on each dimer atom; the site: 1; the bond: to *SiCl (a dimer bond); the atom's end groups: Cl; the atom's bonds to the solid: 3; the atom that the radical attacks: the reacting one)", "what_changes": "the strain, in %", "here": "-2"}, {"series": "A radical breaks one of a surface atom's bonds (the etchant: X; the surface: Si(100)-(2×1), with one X on each dimer atom; the site: 1; the bond: to *SiX (a dimer bond); the atom's end groups: X; the atom's bonds to the solid: 3; the atom that the radical attacks: the reacting one; the strain, in %: -2)", "what_changes": "the halogen X", "here": "Cl"}], "method": {"slab": "The slab was cut from the bulk crystal, with 7 atomic layers and an H-capped back. The lowest 2 layers and their H are held. For this record DFT relaxed all but the 32 held atoms of the slab's 80 (Si₅₆H₁₆Cl₈), in a periodic cell of 10.65 by 10.65 Å at 90° (1.14 nm²) that is 27.5 Å high.", "dft": "Plane-wave PAW DFT, with a cutoff of 510 eV (around which the plane waves fade out), a 2×2 mesh of k-points shifted from Γ by 0.5 and 0.5 of a step, Gaussian smearing of 0.01 eV and a dipole correction. Each gas is one molecule in a box, at the same cutoff. Structures were converged on r²SCAN+rVV10's own forces, to 0.03 eV/Å unless a doubt says otherwise, by our optimiser, in which a learned potential only chooses the next point. Each energy is then a single point with a search for lower electronic states, magnetic ones included. The values in HSE06-D3(BJ), rev-vdW-DF2 and RPBE are such single points on r²SCAN+rVV10's structures, and not those methods' own minima or saddles. RPBE has no dispersion term, so can put a state that dispersion binds, as it does a large adsorbed molecule, far too high.", "search": "Paths were searched with the potential PET-MAD (PET-MAD-S 1.6, learned from r²SCAN without spin), with D3(BJ) added. From 1 choice of reacting atoms it relaxed 96 poses with the bonds half made, tried to climb from 4 of them to saddles, and drove the bonds from 10 other starts, and found 11 paths, repeats included. The lowest paths, if any, were then tried in DFT. Each saddle has a negative curvature in DFT, and was followed down on both sides. A lower path, or another reaction altogether, may exist. Any barrier between the gas and the path's start wasn't searched for in DFT. Beside those counts, a second search from 22 new starts, with another learned potential, offered DFT two further paths. Paths that begin after some other reaction were refused. The lowest product was also sought by a second search, from new starts. Products with no other broken bond were also sought from every side of the bond. DFT's best path from those searches strayed from the named mechanism, with its top at -1.13 eV from the reactants apart in r²SCAN+rVV10. In a further try DFT led the etchant to the bond along 5 open lines, which PET-MAD had helped to choose. On a line, one of the etchant's atoms was held near points 0.2 Å apart while the rest relaxed roughly, and was then let go. Saddles were sought freely from the humps of any line that ended as asked. Of 5 starts, 3 gave the step's new bonds with no other change, and 2 took the etchant to another atom or bond. The path that is given came from that try.", "clusters": "A value “on a cluster” is the slab's in HSE06-D3(BJ), plus the named method's less HSE06-D3(BJ)'s on H12Cl3Si9, which is cut from each structure around the reacting atoms, with H on its 12 cut bonds. A gas is its own cluster. Those runs are the DFT code's, all-electron and scalar-relativistic, with the functionals in x2c-TZVPPall with added diffuse functions, and with no counterpoise correction. CCSD(T) is on restricted Hartree–Fock orbitals, with a frozen core and frozen natural orbitals, in x2c-TZVPPall, and MP2 adds the step to x2c-QZVPPall with diffuse functions, without extrapolating. Whatever the cluster leaves out, such as most of a molecule's binding by dispersion, stays the hybrid's. As a test of the cut, the change from r²SCAN+rVV10 to HSE06-D3(BJ) in the reaction energy differs by 0.06 eV between cluster and slab, or 4% of that value.", "zero_point_terms": "They are harmonic, from the vibrations of 9 atoms at and around the reacting bonds, with all the others held.", "warnings": "The optimiser's points go through the program's interface for dynamics, which can warn of a trajectory's energy whenever the search jumps to an unrelated structure. A real change of electronic state at a given structure shows against its single point, and is then listed as a doubt."}, "known_errors": ["For five abstractions of H from silanes and germane by H or Br atoms in the gas, whose measured activation energies are 0.03 to 0.22 eV, r²SCAN+rVV10 and HSE06-D3(BJ) gave no barrier, and CCSD(T) on r²SCAN+rVV10's paths was 67% too low, so all missed our mark. The highest step of one atom's removal didn't predict the measured activation energies of eight whole etches of Si and SiO₂, and missed our mark. Three of those, all by halogens or their atoms, had a stage for which no path to a stable product was found, and the other five were off by 0.8 eV on average (about 80%).", "In a random 44 steps with a whole barrier, a harder search from another seed moved that by a mean 0.04 eV (3%), and lowered no highest saddle by over 0.05 eV, but in two it found only a barrier 0.3 or 0.5 eV (5 or 48%) higher. Of eight with a partial or stray path, it lowered one by 1.05 eV (75% of those barriers' mean). Of 11 with no barrier, it gave a saddle in one. ", "Energies are electronic ones, extrapolated to no smearing, with no zero-point, thermal or entropy terms and no spin–orbit coupling. They hold for this slab and coverage, and the slab's size wasn't varied for this case.", "A radical's barrier depends on the side from which it comes, and even a harder search can miss the best side. "], "doubts": ["Semilocal DFT spreads an unpaired electron too widely, which usually lowers a radical's barriers, and can remove them.", "Spin–orbit coupling is left out. It lowers a free halogen atom more than a bound one, so energies from the gas are too low, slightly for Cl and most for I.", "Some of these results are doubtful; see the notes after them."], "reacting_bonds": {"mechanism_searched": "The radical binds to the reacting Si atom, and the bond parts. An attack on the bond's other atom is another step.", "site_and_mechanism": "directly", "bonds_to_form": ["Si49–Cl81"], "bonds_to_break": ["Si49–Si52"]}, "outcome": "Two saddles were found on the path. A free etchant may well be drawn to another atom first.", "values": [{"quantity": "barrier", "definition": "The energy of saddle 2 less that of intermediate 1. It's the path's largest rise from a minimum to a later saddle. Each method takes its own largest such value, among the sound states that it calculated, so in HSE06-D3(BJ) and RPBE it's from the path's start to saddle 1.", "eV": {"r²SCAN+rVV10": 0.06, "CCSD(T) on a cluster": null, "HSE06-D3(BJ)": 0.09, "rev-vdW-DF2": 0.14, "RPBE": 0.28, "ωB97M-V on a cluster": null}, "agreement": "The slab's 3 methods with dispersion span 0.08 eV.", "zero_point_term_to_add_eV": {"r²SCAN+rVV10": -0.01}}, {"quantity": "saddle's energy from the gas", "definition": "The energy of saddle 1 less that of the reactants apart. It's negative where the saddle lies below the gas's level.", "eV": {"r²SCAN+rVV10": -0.25, "CCSD(T) on a cluster": 0.04, "HSE06-D3(BJ)": -0.14, "rev-vdW-DF2": -0.38, "RPBE": 0.14, "ωB97M-V on a cluster": -0.05}, "agreement": "The slab's 3 methods with dispersion agree on the sign, and span 0.24 eV, or 96% of r²SCAN+rVV10's value. RPBE, without dispersion, has the opposite sign to r²SCAN+rVV10. CCSD(T) on a cluster has the opposite sign to r²SCAN+rVV10.", "zero_point_term_to_add_eV": {"r²SCAN+rVV10": 0.01}}, {"quantity": "reverse barrier", "definition": "The energy of saddle 1 less that of the path's end. It's the largest such rise on the way back from the path's end. Each method takes its own largest such value, among the sound states that it calculated, so in rev-vdW-DF2 and RPBE it's from intermediate 1 to saddle 1.", "eV": {"r²SCAN+rVV10": 1.13, "CCSD(T) on a cluster": 1.2, "HSE06-D3(BJ)": 1.23, "rev-vdW-DF2": 1.1, "RPBE": 0.82, "ωB97M-V on a cluster": 1.29}, "agreement": "The slab's 3 methods with dispersion span 0.13 eV, or 12% of r²SCAN+rVV10's value.", "zero_point_term_to_add_eV": {"r²SCAN+rVV10": -0.02}}, {"quantity": "largest rise", "definition": "Each method's own largest rise from one state to a later one, between the reactants and the products, among the states that it calculated. In r²SCAN+rVV10 it's from intermediate 1 to saddle 2.", "eV": {"r²SCAN+rVV10": 0.06, "CCSD(T) on a cluster": null, "HSE06-D3(BJ)": 0.09, "rev-vdW-DF2": 0.14, "RPBE": 0.28, "ωB97M-V on a cluster": null}, "agreement": "The slab's 3 methods with dispersion span 0.08 eV.", "zero_point_term_to_add_eV": {"r²SCAN+rVV10": -0.01}}, {"quantity": "adsorption energy", "definition": "The energy of the path's start less that of the reactants apart. It's negative where the gas binds, before it reacts. Only places near the reacting sites were searched.", "eV": {"r²SCAN+rVV10": -0.3, "CCSD(T) on a cluster": -0.09, "HSE06-D3(BJ)": -0.23, "rev-vdW-DF2": -0.42, "RPBE": -0.14, "ωB97M-V on a cluster": -0.14}, "agreement": "The slab's 3 methods with dispersion agree on the sign, and span 0.19 eV, or 63% of r²SCAN+rVV10's value. RPBE, without dispersion, has the same sign as r²SCAN+rVV10.", "zero_point_term_to_add_eV": {"r²SCAN+rVV10": 0.01}}, {"quantity": "reaction energy", "definition": "The energy of the path's end less that of the reactants apart. It's negative where the step releases energy. The product is the minimum in which this path ends, and may not be the lowest.", "eV": {"r²SCAN+rVV10": -1.38, "CCSD(T) on a cluster": -1.16, "HSE06-D3(BJ)": -1.37, "rev-vdW-DF2": -1.36, "RPBE": -0.51, "ωB97M-V on a cluster": -1.34}, "agreement": "The slab's 3 methods with dispersion agree on the sign, and span 0.02 eV, or 1% of r²SCAN+rVV10's value. RPBE, without dispersion, has the same sign as r²SCAN+rVV10.", "zero_point_term_to_add_eV": {"r²SCAN+rVV10": 0.03}}], "notes": ["A separate search over sites and conformers found no product of this equation alone that lies more than 0.05 eV below this path's.", "CCSD(T) on a cluster gave no energy for intermediate 1. A closed shell or a doublet on the cluster can't stand for the slab's spin.", "In HSE06-D3(BJ) the atoms' moments differ much from r²SCAN+rVV10's in intermediate 1.", "ωB97M-V on a cluster gave no energy for intermediate 1. A closed shell or a doublet on the cluster can't stand for the slab's spin."], "states": {"about": "All of these are r²SCAN+rVV10's, unless a key names another method. An atom's number is its place in the cell, and a bonded neighbour is any atom within about 1.3 times the sum of the covalent radii, which at a saddle can be a mere contact. Energies count from the surface before the step, with any arriving gas far away. An imaginary wavenumber is from DFT's curvature along a direction that the optimiser's model gave, so its size is a lower limit. Bader's charges are left out where their basins were doubtful, and on a slab with covalent bonds between like atoms, where their signs can mislead. Löwdin's are on another scale, and are too positive by the electrons that their orbitals miss, as their mean shows. Atoms' moments are Hirshfeld's. A slab's gap and edges are those of the whole thin slab at its k-points, surface states and underside included, so they aren't the material's own. Those points omit Γ, so they can overstate even the slab's gap, and serve only to compare states. The dipole is the whole cell's, and is positive where its positive end is on top.", "in_order": [{"state": "the surface before the step", "is": "a minimum", "lengths_Å": {"Si49–Si52": 2.4}, "bonded_neighbours_Å": {"Si49": "Cl73 2.06, Si48 2.33, Si41 2.33, Si52 2.40", "Si52": "Cl76 2.06, Si43 2.33, Si44 2.33, Si49 2.40"}, "loewdin_charges_e": {"Si49": 0.37, "Si52": 0.37, "mean of all atoms": 0.04}, "gap_eV": {"r²SCAN+rVV10": 1.43, "HSE06-D3(BJ)": 1.89}, "band_edges_from_the_vacuum_eV": {"r²SCAN+rVV10": {"highest_filled": -6.03, "lowest_empty": -4.61}, "HSE06-D3(BJ)": {"highest_filled": -6.37, "lowest_empty": -4.48}}, "dipole_e_Å": -0.64}, {"state": "the arriving gas", "is": "an atom of Cl", "bonded_neighbours_Å": {"Cl81": "none"}, "loewdin_charges_e": {"Cl81": 0.01, "mean of all atoms": 0.01}, "moments_muB": {"molecule": 1.0, "Cl81": 1.0}}, {"state": "the path's start", "is": "a minimum", "energy_eV": -0.3, "lengths_Å": {"Si49–Cl81": 4.37, "Si49–Si52": 2.41}, "bonded_neighbours_Å": {"Si49": "Cl73 2.07, Si41 2.34, Si48 2.34, Si52 2.41", "Si52": "Cl76 2.05, Si43 2.33, Si44 2.34, Si49 2.41", "Cl81": "none"}, "loewdin_charges_e": {"Si49": 0.36, "Si52": 0.38, "Cl81": -0.19, "mean of all atoms": 0.04}, "moments_muB": {"cell": 1.0, "Cl81": 0.77, "Cl73": 0.11}, "gap_eV": {"r²SCAN+rVV10": 0.1, "HSE06-D3(BJ)": 0.57}, "dipole_e_Å": -0.97}, {"state": "saddle 1", "is": "a saddle", "energy_eV": -0.25, "lengths_Å": {"Si49–Cl81": 3.7, "Si49–Si52": 2.42}, "angles_deg": {"Si52–Si49–Cl81": 77}, "imaginary_wavenumber_per_cm": 41, "bonded_neighbours_Å": {"Si49": "Cl73 2.07, Si41 2.34, Si48 2.35, Si52 2.42", "Si52": "Cl76 2.04, Si43 2.33, Si44 2.34, Si49 2.42", "Cl81": "none"}, "loewdin_charges_e": {"Si49": 0.36, "Si52": 0.39, "Cl81": -0.23, "mean of all atoms": 0.04}, "moments_muB": {"cell": 1.0, "Cl81": 0.69, "Cl73": 0.16}, "gap_eV": {"r²SCAN+rVV10": 0.1, "HSE06-D3(BJ)": 0.58}, "dipole_e_Å": -0.87}, {"state": "intermediate 1", "is": "a minimum", "energy_eV": -1.34, "lengths_Å": {"Si49–Cl81": 2.14, "Si49–Si52": 2.44}, "bonded_neighbours_Å": {"Si49": "Cl73 2.11, Cl81 2.14, Si41 2.38, Si52 2.44, Si48 2.65", "Si52": "Cl76 2.05, Si43 2.32, Si44 2.37, Si49 2.44", "Cl81": "Si49 2.14"}, "loewdin_charges_e": {"Si49": 0.54, "Si52": 0.37, "Cl81": -0.25, "mean of all atoms": 0.04}, "gap_eV": {"r²SCAN+rVV10": 0.0, "HSE06-D3(BJ)": 0.49}, "dipole_e_Å": -0.73}, {"state": "saddle 2", "is": "a saddle", "energy_eV": -1.28, "lengths_Å": {"Si49–Cl81": 2.1, "Si49–Si52": 2.71}, "angles_deg": {"Si52–Si49–Cl81": 79}, "imaginary_wavenumber_per_cm": 100, "bonded_neighbours_Å": {"Si49": "Cl81 2.10, Cl73 2.13, Si41 2.34, Si48 2.45, Si52 2.71", "Si52": "Cl76 2.05, Si43 2.31, Si44 2.34, Si49 2.71", "Cl81": "Si49 2.10"}, "loewdin_charges_e": {"Si49": 0.53, "Si52": 0.39, "Cl81": -0.2, "mean of all atoms": 0.04}, "moments_muB": {"cell": 1.0, "Si52": 0.23, "Si48": 0.14}, "gap_eV": {"r²SCAN+rVV10": 0.35, "HSE06-D3(BJ)": 0.72}, "dipole_e_Å": -0.67}, {"state": "the path's end", "is": "a minimum", "energy_eV": -1.38, "lengths_Å": {"Si49–Cl81": 2.07, "Si49–Si52": 3.26}, "bonded_neighbours_Å": {"Si49": "Cl73 2.07, Cl81 2.07, Si41 2.33, Si48 2.33", "Si52": "Cl76 2.04, Si43 2.29, Si44 2.30", "Cl81": "Si49 2.07"}, "loewdin_charges_e": {"Si49": 0.61, "Si52": 0.37, "Cl81": -0.16, "mean of all atoms": 0.04}, "moments_muB": {"cell": 1.0, "Si52": 0.42}, "gap_eV": {"r²SCAN+rVV10": 1.01, "HSE06-D3(BJ)": 1.35}, "dipole_e_Å": -0.61}]}, "structures": {"about": "Positions in Å of the reacting groups and the atoms that hold them, with the vacuum along +z. The minima and saddles are r²SCAN+rVV10's. The slab is periodic in its plane, so two bonded atoms may be printed a cell apart.", "the path's start": "Si41 4.05 6.61 13.80; Si43 3.94 1.38 13.80; Si44 6.60 4.05 13.81; Si48 1.38 3.93 13.80; Si49 3.16 4.84 15.04; Si52 4.85 3.13 15.05; Cl73 2.60 5.32 16.97; Cl76 5.35 2.61 16.96; Cl81 4.40 5.30 19.20", "saddle 1": "Si41 4.05 6.60 13.84; Si43 3.93 1.38 13.78; Si44 6.60 4.06 13.84; Si48 1.39 3.93 13.80; Si49 3.16 4.81 15.06; Si52 4.87 3.09 15.06; Cl73 2.47 5.29 16.95; Cl76 5.45 2.31 16.86; Cl81 4.93 5.34 18.27", "saddle 2": "Si41 4.06 6.63 13.84; Si43 3.90 1.32 13.73; Si44 6.58 4.08 13.81; Si48 1.47 3.88 13.79; Si49 3.07 5.04 15.25; Si52 4.85 3.01 14.98; Cl73 1.29 5.94 16.01; Cl76 5.49 2.21 16.75; Cl81 4.04 5.11 17.11", "the path's end": "Si41 4.08 6.61 13.80; Si43 3.91 1.32 13.75; Si44 6.65 4.07 13.77; Si48 1.42 3.90 13.81; Si49 2.79 5.22 15.16; Si52 5.07 2.90 14.95; Cl73 1.38 6.46 16.02; Cl76 5.73 2.17 16.74; Cl81 3.62 4.58 16.95"}, "notes_on_the_results": {"doubts": ["One of the potential's lowest adsorbed complexes reacted as DFT relaxed it, by this step or another, so there may be a way with no barrier.", "In intermediate 1 the total moment doesn't fit the number of electrons, since levels are partly filled over the k-points. That is no true spin state of one reacting site.", "At saddle 1 none of the step's own bonds is clearly forming or breaking: each is either well beyond a bond's length or little changed by the unstable mode, in which Cl81 moves most. So it's either a very loose saddle or that of another motion on the way, such as a group's turning. Values that rest on it are this path's, and a better path may lie lower."]}, "run_times": ["r²SCAN+rVV10 relaxation, with the learned potential PET-MAD choosing the steps, 7 runs (80 to 81 atoms): 40 to 1,004 s each on 16 vCPUs (AMD EPYC, Intel Xeon).", "r²SCAN+rVV10 single point, with a search for lower electronic states, 17 runs (80 to 81 atoms): 77 to 309 s each on 16 vCPUs (AMD EPYC, AMD EPYC 9755, Intel Xeon).", "search for the step's paths with the learned potential PET-MAD and D3(BJ) (81 atoms): 640 s on 16 vCPUs (Intel Xeon).", "starts for a second search with the learned potential PET-MAD and D3(BJ) (81 atoms): 106 s on 8 vCPUs (Intel Xeon).", "searches for saddles and their ends with a learned potential, and not DFT (81 atoms): 123 s on one shared H100.", "single points on a second search's paths with the learned potential PET-MAD and D3(BJ) (81 atoms): 78 s on 4 vCPUs (AMD EPYC).", "r²SCAN+rVV10 relaxation of a molecule in the DFT code, with the learned potential PET-MAD choosing the steps (1 atoms): 75 s on 8 vCPUs (AMD EPYC).", "r²SCAN+rVV10 single point of a molecule in the DFT code, with a search for lower electronic states (1 atoms): 127 s on 8 vCPUs (AMD EPYC).", "r²SCAN+rVV10 search for saddles and their ends in the DFT code, with the learned potential PET-MAD choosing the steps, 2 runs (81 atoms): 969 to 3,664 s each on 16 vCPUs (AMD EPYC, Intel Xeon).", "search for the lowest product with the learned potential PET-MAD and D3(BJ) (81 atoms): 124 s on 16 vCPUs (Intel Xeon).", "first guesses at the step's saddles with the learned potential PET-MAD and D3(BJ) (81 atoms): 154 s on 16 vCPUs (AMD EPYC).", "relaxations with a learned potential, and not DFT (81 atoms): 23 s on one shared H100.", "checks of the proposed structures with the learned potential PET-MAD and D3(BJ) (81 atoms): 22 s on 8 vCPUs (AMD EPYC).", "rev-vdW-DF2 single point of a molecule in the DFT code, with a search for lower electronic states (1 atoms): 102 s on 8 vCPUs (AMD EPYC).", "RPBE single point of a molecule in the DFT code, with a search for lower electronic states (1 atoms): 35 s on 8 vCPUs (AMD EPYC).", "HSE06-D3(BJ) single point of a molecule in the DFT code, with a search for lower electronic states (1 atoms): 33 s on 8 vCPUs (AMD EPYC).", "rev-vdW-DF2 single point, with a search for lower electronic states, 2 runs (80 to 81 atoms): 44 to 94 s each on 16 vCPUs (AMD EPYC).", "RPBE single point, with a search for lower electronic states, 2 runs (80 to 81 atoms): 47 to 59 s each on 16 vCPUs (AMD EPYC, Intel Xeon).", "HSE06-D3(BJ) single point, with a search for lower electronic states, 2 runs (80 to 81 atoms): 14 to 20 s each on one H100.", "rev-vdW-DF2 single points on 4 structures in the DFT code, with a search for lower electronic states (81 atoms): 369 s on 16 vCPUs (Intel Xeon).", "RPBE single points on 4 structures in the DFT code, with a search for lower electronic states (81 atoms): 232 s on 16 vCPUs (AMD EPYC).", "HSE06-D3(BJ) single points on 4 structures in the DFT code, with a search for lower electronic states (81 atoms): 72 s on one H100.", "r²SCAN+rVV10 force constants by finite differences in the DFT code, 11 runs (80 to 81 atoms): 306 to 1,949 s each on 16 vCPUs (AMD EPYC, Intel Xeon).", "r²SCAN+rVV10 force constants by finite differences in the DFT code (1 atoms): 80 s on 8 vCPUs (AMD EPYC).", "search for open lines to the bond with the learned potential PET-MAD and D3(BJ) (81 atoms): 1,107 s on 16 vCPUs (AMD EPYC).", "r²SCAN+rVV10 search for a direct attack in the DFT code, with the learned potential PET-MAD choosing the steps, 5 runs (81 atoms): 1,162 to 4,021 s each on 16 vCPUs (AMD EPYC, Intel Xeon).", "search for an intact product with the learned potential PET-MAD and D3(BJ) (81 atoms): 200 s on 16 vCPUs (AMD EPYC).", "rev-vdW-DF2 single points on 5 structures in the DFT code, with a search for lower electronic states (81 atoms): 583 s on 16 vCPUs (Intel Xeon).", "RPBE single points on 5 structures in the DFT code, with a search for lower electronic states (81 atoms): 330 s on 16 vCPUs (AMD EPYC).", "HSE06-D3(BJ) single points on 5 structures in the DFT code, with a search for lower electronic states (81 atoms): 84 s on one H100.", "single points of a molecule or a capped cluster in HSE06-D3(BJ), ωB97M-V, r²SCAN+rVV10, in a triple-zeta basis, in the DFT code, 6 runs (1 to 24 atoms): 4 to 231 s each on 8 vCPUs (AMD EPYC, Intel Xeon).", "CCSD(T) of a molecule or a capped cluster in a triple-zeta basis, with MP2 in a quadruple-zeta one, in the DFT code, 5 runs (23 to 24 atoms): 134 to 1,272 s each on 32 vCPUs (AMD EPYC).", "CCSD(T) of a molecule or a capped cluster in a triple-zeta basis, with MP2 in a quadruple-zeta one, in the DFT code (1 atoms): 3 s on 8 vCPUs (AMD EPYC)."]}